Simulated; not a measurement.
{"formula": "RbH", "space_group": "Fm-3m", "property": "point defect", "of": {"defect": "interstitial Cu"}, "method": {"name": "r²SCAN+rVV10 supercell at one k-point, searched from several starting structures in PBEsol, corrected for its size, and set against HSE06's band edges", "program": "VASP 6.6.1, with our DFT code for the band edges and the permittivity, and pydefect 0.10.1 for the correction", "known_error": "Twenty-nine levels of Ti to Cu, nearly all in tetrahedral semiconductors, were 0.2 eV from measured ones on average, but both in gaps of over 3.5 eV were 0.8 too high; formation energies were 0.5 eV off for Schottky and Frenkel pairs, nearly all in halides, and a like calculation of neutral oxygen vacancies was 0.8 eV off."}, "notes": ["Charges from +3 to −1 were calculated, in a supercell of 54 atoms whose images lie 12.6 Å apart. There, at one mean-value k-point, away from Γ, VASP relaxed ten defect structures with PBEsol, and then, with r²SCAN+rVV10, the best at each charge that the defect held. A relaxation stops, often at its first step in the second functional, once it is predicted to gain under 4 meV more in the first or 8 meV in the second, and that gain is counted. One that runs out of steps may have up to 50 meV left. The size correction (after Kumagai and Oba) uses a static permittivity of 7.2.", "The remaining notes are on the crystal's structure and ground state.", "The gap in r²SCAN+rVV10 is typically 20 to 30% too narrow, by our tests."], "caution": "Some of these results are doubtful; see the notes after them.", "structure": {"cell": {"a": 5.948}, "sites": [["Rb", "4a", 0, 0, 0], ["H", "4b", 0.5, 0.5, 0.5]], "relaxed_in": "r²SCAN+rVV10", "starting_structure": "a measured one, of the deuterated compound, from the Crystallography Open Database"}, "values": {"host_band_gap_eV": 3.9, "stable_charges": [3, 2, 1, 0], "transition_levels": [{"charges": "+3/+2", "above_valence_band_eV": 0.11, "below_conduction_band_eV": 3.79}, {"charges": "+2/+1", "above_valence_band_eV": 0.37, "below_conduction_band_eV": 3.54}, {"charges": "+1/0", "above_valence_band_eV": 3.79, "below_conduction_band_eV": 0.12}], "formation_energy_with_fermi_level_at_valence_band_top_eV": {"+3": -1.59, "+2": -1.49, "+1": -1.12, "0": 2.67, "-1": 6.57}, "formation_energy_with_fermi_level_in_mid_gap_eV": 0.83, "growth_for_these_energies": {"favours_the_defect": "most", "chemical_potentials_from_elements_at_0_K_eV": {"Cu": 0.0}, "in_equilibrium_with": ["elemental Cu"]}, "unpaired_electrons": {"+3": 0, "+2": 1, "+1": 0, "0": 1}, "capture_of_a_carrier": {"charge_before": 2, "captures": "electron", "zero_phonon_line_eV": 3.54, "relaxation_energy_eV": 1.03, "mean_phonon_energy_meV": 94, "huang_rhys_factor": null, "classical_barrier_to_nonradiative_capture_eV": 1.53, "emission_peak_if_radiative_eV": 2.51, "emission_width_at_300_K_eV": 0.75}}, "ground_state": {"method": "r²SCAN+rVV10", "program": "our DFT code", "energy_above_hull_meV_per_atom": 0, "magnetic_order": "none"}, "notes_on_the_results": {"notes": ["Aligned by the mean electrostatic potential, HSE06's valence-band top lies 0.43 eV below r²SCAN+rVV10's, and its conduction-band bottom 0.26 eV above r²SCAN+rVV10's, whose gap is 3.22 eV with the supercell's settings. Unless it is said below, a deep level stays put while those edges move, so its depth changes by that edge's shift.", "No negative state was found to be stable in the gap (though −1 misses by under 0.01 eV).", "At a charge of +1, it has 4 H at 1.70 Å, and 4 H atoms have moved 0.9 Å towards it. At a charge of 0, with one unpaired electron and 55% of the atoms' spin on one Cu and five Rb, it has 2 H at 1.57 Å, and 2 Rb atoms have moved 0.6 to 0.8 Å away from it. At a charge of +2, with one unpaired electron and 63% of the atoms' spin on one Cu, it has 4 H at 1.61 Å, and 4 H atoms have moved 1.0 to 1.1 Å towards it. At a charge of +3, it has 4 H at 1.48 to 1.51 Å, and 2 H atoms have moved 2.8 to 3.4 Å off their sites.", "At a charge of −1 it or the atoms near it can rearrange, but the best such structure that was found misses being stable by 0.00 eV where it comes nearest: it has 2 H at 2.72 Å and 4 Rb at 2.83 to 3.22 Å, and one Rb atom has moved 1.3 Å away from it.", "At a charge of +2 the defect can capture an electron from the conduction-band bottom, which frees 3.54 eV. The atoms then move, by 3.8 amu^½ Å in mass-weighted distance, and give 1.03 eV to phonons, so the emission peaks at 2.51 eV. Of that relaxation, 0.47 eV is the correction for the cell's size, mostly for the ions' polarisation beyond it. The motion and its forces are only those within the cell. By the forces that set off that motion, the phonons' mean energy is 94 meV, and so the Huang–Rhys factor is 11. That makes the band 0.73 eV wide at half its height in the cold, and 0.75 eV at 300 K. The two states' parabolas cross 1.5 eV up, which is the classical barrier to capture without light. Any error in HSE06's gap passes into these energies. Stiff modes rule the phonons' mean energy, and far softer ones the atoms' motion, so that Huang–Rhys factor can't be trusted. This isn't the light of a transition within Cu's own d or f shells, which wasn't calculated. In our tests in GaN, this method's emission peaks were 0.15 to 0.9 eV too low.", "Where Cu has a partly filled d or f shell, its levels are less sure, since r²SCAN misplaces such a shell. That near the valence-band top, and at so high a charge, (+3/+2) may not lie in the gap at all, given the error of the correction for the cell's size.", "With the Fermi level less than 1.12 eV above the valence-band top its energy is below zero, so it would form until it had pushed the Fermi level back.", "The size correction reaches 2.9 eV, so the energy at a charge of +3 is less sure. The level (+3/+2) lies inside r²SCAN's own valence band, and would leave the gap if it moved with that edge to HSE06's. The level (+2/+1) lies inside r²SCAN's own valence band, and would leave the gap if it moved with that edge to HSE06's. By this method, the last hole at a charge of +3 and +2 is bound hardly more deeply, if at all, than one that traps itself in the perfect crystal, which gains 0.61 eV with its self-interaction avoided. So it may belong or pass to the host, and those charges may not be stable. Each charge's spin was chosen at a k-point that splits degenerate levels, and in PBEsol unless another came close there, so a higher one may be the true one. Only its likeliest places were calculated, so a lower one may have been missed. Only the nearest neighbours are listed, so longer bonds may be left out. HSE06 often makes so wide a gap too narrow, by a few tenths of an eV or, in the widest, by over 2 eV, so levels may lie further from one edge or both than is given, and one just inside the true gap may be missed. The edges' error also passes into the formation energies of charged states, and of those with a shallow or localised carrier.", "The remaining notes are on the crystal's structure and ground state.", "Learned potentials relaxed some other structures of this formula and put them higher, and DFT didn't calculate them, so one may still be lower."]}, "run_times": {"this_property": ["Our DFT code, r²SCAN single point, 2 runs (2 atoms): 3 s (6×6×6 k-mesh) and 4 s (9×9×9 k-mesh) on 4 vCPUs (AMD EPYC).", "Our DFT code, r²SCAN single point with band energies, 2 runs (2 atoms, 6×6×6 k-mesh): 4 s (bands at 47 k-points) and 4 s (bands at 3 k-points) on 4 vCPUs.", "Our DFT code, HSE06 single point with band energies (2 atoms, 5×5×5 k-mesh, bands at 1 k-point): 5 s on 16 vCPUs (AMD EPYC).", "Our DFT code, r²SCAN single point with band energies (2 atoms, 7×7×7 k-mesh, bands at 4 k-points): 4 s on 4 vCPUs (AMD EPYC).", "Our DFT code, r²SCAN DFPT Γ-point phonons, permittivity and Born charges with their ground state (2 atoms, 6×6×6 k-mesh, further k-points of its own for the field's response): 8 s on 4 vCPUs (AMD EPYC).", "pydefect, finite-size charge corrections, 14 runs: 2 to 3 s each on 4 vCPUs, summing to 32 s.", "Its runs, timed or not, include those on the perfect crystal, and any on an element, but not those behind its hull of competing phases."]}}